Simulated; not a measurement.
{"formula": "Na2RhF6", "space_group": "P4_2/mnm", "property": "magnetic ground state among collinear orders", "method": {"name": "r²SCAN", "program": "dft", "known_error": "On insulators without a U in our tests, it told rightly whether a magnet has a net moment or is an antiferromagnet in 124 of 135, missed measured ordered moments by 0.4 μB on average, and gave an order to 9 of 22 that really have none. Its competing phases and elements may have used any of our builds. Put on one zero, their energies agreed within 0.13 meV per atom in nine of ten, but about one magnetic run in fifty ended in another state."}, "notes": ["The moments are spins alone, and a site's is that within a sphere whose radius is about 0.4 of its atom's shortest bond. That holds only a third to three quarters of a 4d or 5d ion's spin.", "A label such as F1 counts that element's sites, in the structure's order."], "caution": "Some of these results are doubtful; see the notes after them.", "values": {"magnetic_order": "antiferromagnetic", "kind_of_order_is_decided_in_this_method": false, "net_moment_μB_per_formula_unit": 0.0, "site_moments_μB": {"Rh": [0.58, -0.58], "F1": [0.07, -0.07]}, "list_of_orders": [{"order": "the ground state's order (spins opposed in all of the Rh–Rh pairs at 4.98 Å and half at 6.10 Å)", "energy_meV_per_magnetic_atom": -0.5}, {"order": "spins opposed in half of the Rh–Rh pairs at 4.98 Å and half at 6.10 Å", "energy_meV_per_magnetic_atom": -0.3}, {"order": "spins opposed in none of the Rh–Rh pairs at 4.98 Å and half at 6.10 Å", "energy_meV_per_magnetic_atom": 0.0}, {"order": "parallel spins", "energy_meV_per_magnetic_atom": 0}]}, "structure": {"cell": {"a": 4.981, "c": 9.961}, "sites": [["Na", "4e", 0, 0, 0.3338], ["Rh", "2a", 0, 0, 0], ["F", "4f", 0.27, 0.27, 0], ["F", "8j", 0.3152, 0.3152, 0.3571]], "relaxed_in": "r²SCAN", "starting_structure": "a calculated one from the Alexandria database"}, "ground_state": {"method": "r²SCAN", "program": "dft", "energy_above_hull_meV_per_atom": 0}, "notes_on_the_results": {"notes": ["By their coarse meshes of k-points, the list's energies can be several meV off.", "The lowest orders that were compared lie within 1 meV per magnetic atom of each other, so in this method the crystal would order only below about 10 K, if at all, unless other pairs of spins couple more strongly.", "The magnetic order is undecided, since the lowest states are too close to rank with confidence. One of them has a net moment of 1.0 μB per formula unit, and the values are for another. Spins are opposed in all of the Rh–Rh pairs at 4.98 Å and in half at 6.10 Å. The spins form alternating (110) layers, 3.5 Å apart.", "This is the lowest state found from six collinear starts. The list's distances and energies, per Rh, are from rougher runs with fewer k-points, on the structure relaxed from parallel spins. With the full k-points, and relaxed only where that promised a gain, this state lies 0.5 meV per Rh below parallel spins. Relaxing this order promised next to no gain, so its structure is the one to which the parallel start relaxed. The gap depends on the order: in r²SCAN and on the same k-points, another state, with a net moment of 1.0 μB per formula unit, has a gap that is 0.15 eV narrower. The list leaves out further states, from 0.0 up.", "Without a U, the gap in r²SCAN of a compound with moments on an open d shell can be several times too narrow.", "The ground state leaves out spin–orbit coupling, which is strong on Rh, and can change or remove the moments, and with them the order and any gap."]}}